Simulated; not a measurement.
{"step": "SiBr3CH3* → SiBr2CH3* + Br*", "face": "Mo₅Si₃(110)", "about": "Part of a network of reactions for the thermal atomic layer deposition of Mo5Si3 on itself. The slab was cut from the crystal at rev-vdW-DF2's lattice (a = 9.661, c = 4.905 Å), and is 6.8 Å thick, with its lowest 39% of atoms held and Si outermost. In rev-vdW-DF2 it had the lowest surface energy of 18 endings of 3 low-index faces that aren't polar, each in its smallest cell, at chemical potentials midway between those of the film's equilibria with its two neighbouring solids. In rev-vdW-DF2's tests of this slab with Cl, CO and an adatom, a finer k-mesh than the energies' moved an energy of adsorption by up to 0.01 eV (0.7%), a wider cell (where the site was the same) by 0.010 eV (0.5%), and more held layers by 0.11 eV (5.8%), where the percentages are of those energies' mean size.", "method": "Plane-wave PAW DFT in our DFT code. rev-vdW-DF2 made the structures and vibrations, from starts that learned potentials proposed, and r²SCAN+rVV10, optB88-vdW and RPBE are single points on those structures. optB88-vdW is close kin to rev-vdW-DF2, so their agreement shows little, and RPBE has no dispersion, so it binds large fragments too weakly. A star marks what is adsorbed. Each fragment is alone in its cell on a clean face, where a film that grows is crowded and rough. Energies are electronic, with no zero-point energy unless they say so. The slab is Mo30Si24, with its lowest 21 atoms held, in a cell of 1.01 nm² by 25 Å, with a dipole correction. Its k-mesh is 2×2 shifted for structures and 3×3 for energies, which are extrapolated from a Gaussian smearing of 0.2 eV. Each energy had a search for lower electronic states. rev-vdW-DF2's also tested for a magnet, and the other methods have spin only where it found one. Wavenumbers are with the slab held still, so by the reduced mass the stretch of a bond to one of its atoms is too low, by up to about half where that atom is much the lighter. Reactants and products are each at their lowest found, and apart, from runs that aren't among those timed here. For a metal complex that any cycle doses, a whole silane, H2, O2, O3 and N2O, that is only among the forms in which it lands from the gas. Free molecules and solids were relaxed in rev-vdW-DF2 too, in cells and meshes of their own, and each method has one cutoff for them and the slab. Atoms count as bonded within 1.22 times the sum of their covalent radii plus 0.1 Å, and hollows of different stacking aren't told apart.", "search": "The learned potential PET-MAD began 18 scans and 40 guesses with the bonds half made, and refined the lowest, which it also tried at 24 other places. Another learned potential climbed from 32 copies of the lowest tops. DFT tried 2 of the lowest paths, and a lower one may exist. Moves between sites and conformers are taken to be faster than the step. One calculator jumped between all these structures, which is the likely cause of any warning on its trajectory's energy.", "known_errors": ["Against 15 barriers of small molecules on Ru, Rh, Ir and NiAl, derived from measurements (three are those of functionals that match molecular beams, one of them RPBE), the mean absolute error was 0.41 eV (46% of the mean size) in rev-vdW-DF2, 0.50 (55%) in r²SCAN+rVV10, 0.35 (39%) in optB88-vdW and 0.16 (18%) in RPBE. On average rev-vdW-DF2 put the 7 from the gas 0.56 eV (77%) too low, the 5 splittings on the surface 0.29 eV (31%) too low and the 3 recombinations 0.28 eV (22%) too high. In rev-vdW-DF2, 29 differences between them of over 0.2 eV (0.87 on average) were 58% off, and 86% had the right sign. So rev-vdW-DF2 missed our pass mark (0.2 eV and 25%, with differences under 50% off and 85% right in sign). RPBE met it. Trends between faces are barely tested. No measured case had a halogen, a precursor or a large ligand, or was on Mo or a silicide.", "A random 162 steps were searched again on PET-MAD alone, about three times as hard and from another seed. In rev-vdW-DF2 its top was over 0.1 eV lower (about 14% of a typical barrier) in 24, and that much higher in 11. Only 10 of the lower ones were converged saddles that lead to the products, and those were at most 0.5 eV lower.", "As a test of the program alone, VASP made r²SCAN+rVV10 single points on the same structures for 1099 steps of smaller fragments without spin. Its barriers differed from our DFT code's by a mean 0.004 eV (0.6% of their mean size), and by at most 0.03."], "outcome": "The top is a saddle that was converged on DFT's forces, with a negative curvature along its mode. DFT relaxations from its two sides gave the structures before and after it. Those could stop at 0.05 eV/Å, so either may be a shelf and no true minimum. It's the highest point of a path of several stages, not all of which DFT followed. The reactants are still whole on both sides of this saddle, so it only changes how they're bound. A further search went on from there towards the products, and its top lies 0.90 eV lower in rev-vdW-DF2.", "top_above_the_reactants_eV": {"rev-vdW-DF2": 0.36, "r²SCAN+rVV10": 0.5, "optB88-vdW": 0.41, "RPBE": 0.83, "range": "0.47 eV, 90% of their mean size (0.14 eV without RPBE)"}, "top_above_the_free_molecule_eV": {"rev-vdW-DF2": -0.12, "r²SCAN+rVV10": -0.03, "optB88-vdW": -0.2, "RPBE": 1.11, "range": "1.31 eV, 359% of their mean size (0.17 eV without RPBE)", "signs": "differ, but only by RPBE's"}, "reaction_energy_eV": {"rev-vdW-DF2": -1.65, "r²SCAN+rVV10": -1.62, "optB88-vdW": -1.56, "RPBE": -0.93, "range": "0.72 eV, 50% of their mean size (0.09 eV without RPBE)", "signs": "agree"}, "rates": {"about": "By transition-state theory, at kT/h over the highest in free energy of the top and the two sides, with no tunnelling, diffusion or count of equivalent paths. Where two fragments meet, a constant is per site, and is to be multiplied by both coverages. The adsorbate's atoms vibrate harmonically on a rigid slab, with imaginary modes and those under 50 cm⁻¹ raised to that, which understates the entropy of what is loosely bound.", "°C": [200, 300, 400], "forward": {"rev-vdW-DF2_zero_point_change_to_the_top_eV": -0.03, "rev-vdW-DF2_prefactor_over_the_top_at_300_°C_per_s": "2.4e+12", "log10_rate_constant_per_s": {"rev-vdW-DF2": [8.8, 9.4, 9.9], "r²SCAN+rVV10": [7.4, 8.3, 8.9], "optB88-vdW": [8.3, 9.0, 9.5], "RPBE": [3.8, 5.3, 6.4], "range": [5.0, 4.1, 3.5], "range_without_RPBE": [1.4, 1.1, 1.0]}}, "backward": {"rev-vdW-DF2_zero_point_change_to_the_top_eV": -0.01, "rev-vdW-DF2_prefactor_over_the_top_at_300_°C_per_s": "9.5e+12", "log10_rate_constant_per_s": {"rev-vdW-DF2": [-8.4, -4.7, -2.0], "r²SCAN+rVV10": [-9.4, -5.5, -2.7], "optB88-vdW": [-7.9, -4.3, -1.7], "RPBE": [-5.7, -2.4, -0.1], "range": [3.7, 3.1, 2.6], "range_without_RPBE": [1.5, 1.2, 1.0]}}, "from_the_gas": {"about": "Of an ideal gas that is trapped at every collision, and then either leaves or takes this step, on 15 sites a nm².", "collisions_per_site_and_s_at_10_Pa": [4800.0, 4400.0, 4000.0], "log10_chance_per_collision": {"rev-vdW-DF2": [-3.6, -3.6, -3.6], "r²SCAN+rVV10": [-4.6, -4.5, -4.4], "optB88-vdW": [-2.7, -2.9, -3.0], "RPBE": [-16.8, -14.5, -12.9], "range": [14.1, 11.6, 9.9], "range_without_RPBE": [1.9, 1.6, 1.4]}}}, "in_rev-vdW-DF2": {"apart": {"SiBr3CH3*": "no bond to the slab", "Br*": "Br to 2 Mo", "SiBr2CH3*": "Si to 1 Mo; Br to 1 Mo"}, "along_the_path": {"before": {"eV_against_the_top_on_the_structures_mesh": -0.23, "parting_Si5–Br7_Å": 2.36, "bonded": "Br to 2 Mo"}, "top": {"eV_against_the_top_on_the_structures_mesh": 0.0, "parting_Si5–Br7_Å": 2.62, "bonded": "Br to 2 Mo"}, "after": {"eV_against_the_top_on_the_structures_mesh": -1.65, "parting_Si5–Br7_Å": 2.62, "bonded": "Si to 1 Si; Br to 2 Mo (×2)"}}, "at_the_top": {"bonds_to_the_slab_Å": {"Br7–Mo(s)": [2.64, 2.64]}, "own_bonds_Å": {"C1–H2": 1.1, "C1–H3": 1.1, "C1–H4": 1.1, "C1–Si5": 1.87, "Si5–Br6": 2.27, "Si5–Br7": 2.62, "Si5–Br8": 2.24}, "bader_charge_e": -0.27, "bader_charges_e": {"C1": -0.72, "H2": 0.04, "H3": 0.04, "H4": 0.04, "Si5": 2.03, "Br6": -0.63, "Br7": -0.44, "Br8": -0.64}, "work_function_eV": {"clean": 4.92, "with_it": 4.29}, "d_band_centre_of_the_bonded_atoms_when_clean_eV": -0.32, "largest_move_of_a_slab_atom_Å": 0.11, "wavenumbers_cm-1": "54i 8 23 37 41 67 94 100 123 147 160 181 204 329 402 684 757 777 1222 1391 1393 2942 3025 3038", "structure_Å": "C1 0.00 0.00 4.11; H2 0.50 -0.43 4.99; H3 -0.54 0.91 4.41; H4 -0.71 -0.73 3.71; Si5 1.27 0.40 2.80; Br6 2.48 -1.49 2.49; Br7 -0.31 1.90 1.34; Br8 2.67 2.00 3.51; Mo(s) 0.70 2.81 -0.92; Mo(s) -1.16 0.82 -0.92"}}, "notes": ["SiBr3CH3* is taken as it lands from the gas, with no full bond from its Si to the slab. A form with one may be much lower, and may be the one in which it lands on another face.", "In RPBE the reactant lies above the free molecule at this structure, so that method's rates here mean little."], "run_times": ["a search for a fragment's poses with the learned potential PET-MAD (62 atoms): 774 s on 16 vCPUs (Intel Xeon).", "a search for a step's saddles with the learned potential PET-MAD, 2 runs (62 atoms): 754 to 1,836 s each on 16 vCPUs (AMD EPYC, Intel Xeon).", "rev-vdW-DF2 search for a saddle and its ends in our DFT code, with the learned potential PET-MAD choosing the steps, 2 runs (62 atoms): 470 to 741 s each on 16 vCPUs (AMD EPYC, Intel Xeon).", "rev-vdW-DF2 relaxation of a slab in our DFT code (54 atoms): 20 s on 16 vCPUs (AMD EPYC).", "rev-vdW-DF2 single point on a slab in our DFT code, with a search for lower electronic states, 3 runs (54 to 62 atoms): 17 to 248 s each on 16 vCPUs (AMD EPYC, Intel Xeon).", "r²SCAN+rVV10 single point on a slab in our DFT code, with a search for lower electronic states, 2 runs (54 to 62 atoms): 51 to 219 s each on 16 vCPUs (AMD EPYC, Intel Xeon).", "optB88-vdW single point on a slab in our DFT code, with a search for lower electronic states, 2 runs (54 to 62 atoms): 41 to 56 s each on 16 vCPUs (AMD EPYC, Intel Xeon).", "RPBE single point on a slab in our DFT code, with a search for lower electronic states, 2 runs (54 to 62 atoms): 41 to 69 s each on 16 vCPUs (Intel Xeon).", "searches for saddles and their ends with a learned potential, and not DFT (62 atoms): 26 s on one shared H100.", "rev-vdW-DF2 force constants of an adsorbate by finite differences in our DFT code, 2 runs (62 atoms): 202 to 465 s each on 16 vCPUs (AMD EPYC, Intel Xeon)."]}